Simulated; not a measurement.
{"title": "Cl₂ breaking its Cl–Cl bond, on bare Au(111)", "sort": "an etchant's dissociation", "process": "chemical etching, by neutral molecules or atoms in a vacuum, with no ions, light or solvent", "equation": "the surface + Cl₂(g) → Cl (on 2 Au) + Cl (on 3 Au)", "notation": "A star marks an atom that is bound to the rest of the solid, a dot a dangling bond, and (g) one molecule or atom in the gas.", "surface": "bare Au(111).", "molecules": ["Cl₂, chlorine"], "series": [{"series": "A molecule breaks one of its bonds on a bare surface (the surface: bare Au(111))", "what_changes": "the etchant", "here": "Cl₂"}, {"series": "A molecule breaks one of its bonds on a bare surface (the etchant: Cl₂)", "what_changes": "the surface and its site", "here": "bare Au(111)"}], "method": {"slab": "The slab was cut from the bulk crystal, with 4 atomic layers. The lowest 2 are held at the bulk's places. For this record DFT relaxed all but the 32 held atoms of the slab's 64 (Au₆₄), in a periodic cell of 11.60 by 11.60 Å at 120° (1.16 nm²) that is 25 Å high.", "dft": "Plane-wave PAW DFT, with a cutoff of 510 eV (around which the plane waves fade out), a 4×4 mesh of k-points shifted from Γ by 0.5 and 0.5 of a step, Gaussian smearing of 0.2 eV and a dipole correction. Each gas is one molecule in a box, at the same cutoff. Structures were converged on r²SCAN+rVV10's own forces, to 0.03 eV/Å unless a doubt says otherwise, by our optimiser, in which a learned potential only chooses the next point. Each energy is then a single point with a search for lower electronic states, magnetic ones included. The values in rev-vdW-DF2 and RPBE are such single points on r²SCAN+rVV10's structures, and not those methods' own minima or saddles. RPBE has no dispersion term, so can put a state that dispersion binds, as it does a large adsorbed molecule, far too high.", "search": "Paths were searched with the potential PET-MAD (PET-MAD-S 1.6, learned from r²SCAN without spin), with D3(BJ) added. From 2 choices of reacting atoms it relaxed 112 poses with the bonds half made, tried to climb from 20 of them to saddles, and drove the bonds from 10 other starts, and found 10 paths, repeats included. The choices were of these sorts: with only Cl drawn to Au; with Cl drawn to Au and Cl to Au. 3 of the lowest paths were then tried in DFT. The record gives one that runs downhill from the gas if there is one, and otherwise the lowest, preferring those without side reactions. Each saddle has a negative curvature in DFT, and was followed down on both sides. A lower path, or another reaction altogether, may exist. Any barrier between the gas and the path's start wasn't searched for in DFT. Beside those counts, a second search from 40 new starts, with another learned potential, offered DFT no further path. The lowest product was sought from poses of the whole gas, and then by 414 relaxations in another learned potential, with the fragments set down at random sites or as in like cases' products. DFT relaxed 4 of the forms that those searches gave. The times that are listed leave out those searches' runs on the potentials.", "zero_point_terms": "They are harmonic, from the vibrations of 3 atoms at and around the reacting bonds, with all the others held.", "warnings": "The optimiser's points go through the program's interface for dynamics, which can warn of a trajectory's energy whenever the search jumps to an unrelated structure. A real change of electronic state at a given structure shows against its single point, and is then listed as a doubt."}, "known_errors": ["This sort of step hasn't been checked against measurements. Where 17 saddles from the same search were set against experiments, mostly for small molecules on silicon and metals, r²SCAN+rVV10's energy from the gas was off by 0.38 eV on average (70% of their mean size), and too low in 16. In a related check of 14 measured bonds of H, O, Cl and I atoms to metals, r²SCAN+rVV10 overbound by a mean 12% (28% in the four with a halogen), where RPBE erred by 5%.", "In a random 44 steps with a whole barrier, a harder search from another seed moved that by a mean 0.04 eV (3%), and lowered no highest saddle by over 0.05 eV, but in two it found only a barrier 0.3 or 0.5 eV (5 or 48%) higher. Of eight with a partial or stray path, it lowered one by 1.05 eV (75% of those barriers' mean). Of 11 with no barrier, it gave a saddle in one. ", "Energies are electronic ones, extrapolated to no smearing, with no zero-point, thermal or entropy terms and no spin–orbit coupling. They hold for this slab and coverage, and the slab's size wasn't varied for this case."], "doubts": ["The slab lacks the real face's herringbone reconstruction.", "Some of these results are doubtful; see the notes after them."], "reacting_bonds": {"mechanism_searched": "One Cl–Cl bond parts. The halves were drawn towards open atoms of the surface, but are free to end anywhere, or to part further.", "site_and_mechanism": "with only Cl drawn to Au", "bonds_to_break": ["Cl65–Cl66"], "pairs_that_the_search_drew_together": ["Au49–Cl65"]}, "outcome": "One saddle was found on the path.", "values": [{"quantity": "barrier", "definition": "The energy of the saddle less that of the path's start.", "eV": {"r²SCAN+rVV10": 0.0, "rev-vdW-DF2": 0.03, "RPBE": 0.07}, "agreement": "The slab's 2 methods with dispersion span 0.03 eV.", "zero_point_term_to_add_eV": {"r²SCAN+rVV10": 0.0}}, {"quantity": "saddle's energy from the gas", "definition": "The energy of the saddle less that of the reactants apart. It's negative where the saddle lies below the gas's level.", "eV": {"r²SCAN+rVV10": -0.62, "rev-vdW-DF2": -0.46, "RPBE": 0.13}, "agreement": "The slab's 2 methods with dispersion agree on the sign, and span 0.16 eV, or 26% of r²SCAN+rVV10's value. RPBE, without dispersion, has the opposite sign to r²SCAN+rVV10.", "zero_point_term_to_add_eV": {"r²SCAN+rVV10": -0.01}}, {"quantity": "reverse barrier", "definition": "The energy of the saddle less that of the path's end.", "eV": {"r²SCAN+rVV10": 2.08, "rev-vdW-DF2": 1.67, "RPBE": 1.26}, "agreement": "The slab's 2 methods with dispersion span 0.41 eV, or 20% of r²SCAN+rVV10's value.", "zero_point_term_to_add_eV": {"r²SCAN+rVV10": -0.02}}, {"quantity": "largest rise", "definition": "Each method's own largest rise from one state to a later one, between the reactants and the products, among the states that it calculated. In r²SCAN+rVV10 it's from the path's start to the saddle.", "eV": {"r²SCAN+rVV10": 0.0, "rev-vdW-DF2": 0.03, "RPBE": 0.13}, "agreement": "The slab's 2 methods with dispersion span 0.03 eV.", "zero_point_term_to_add_eV": {"r²SCAN+rVV10": 0.0}}, {"quantity": "reaction energy", "definition": "The energy of the path's end less that of the reactants apart. It's negative where the step releases energy. The product is the minimum in which this path ends, and may not be the lowest.", "eV": {"r²SCAN+rVV10": -2.7, "rev-vdW-DF2": -2.13, "RPBE": -1.13}, "agreement": "The slab's 2 methods with dispersion agree on the sign, and span 0.57 eV, or 21% of r²SCAN+rVV10's value. RPBE, without dispersion, has the same sign as r²SCAN+rVV10.", "zero_point_term_to_add_eV": {"r²SCAN+rVV10": 0.01}}], "rate_constants": {"about": "log₁₀ of rates in s⁻¹ over one saddle at one site, by harmonic transition-state theory. Each takes its method's energies, and r²SCAN+rVV10's quantum vibrations of the atoms that the zero-point terms cover, with those under 50 cm⁻¹ raised to that. The spread is that of the methods with dispersion. It isn't the whole error, since tunnelling, other paths, anharmonic motion and the other atoms' entropy are left out. None is given where a barrier is too low for the theory, or from a molecule that the method binds by under 3kT. They haven't been checked against measurements, and aren't rates of growth or etching.", "tables": [{"of": "From the path's start over the saddle. The molecule can desorb instead, so this doesn't rank gases by how readily they react.", "rates": [{"celsius": 25, "log10_per_second": {"r²SCAN+rVV10": null, "rev-vdW-DF2": 11.4, "RPBE": null}}, {"celsius": 250, "log10_per_second": {"r²SCAN+rVV10": null, "rev-vdW-DF2": 11.6, "RPBE": null}}, {"celsius": 600, "log10_per_second": {"r²SCAN+rVV10": null, "rev-vdW-DF2": 11.7, "RPBE": null}}]}, {"of": "Backwards from the path's end over the saddle.", "rates": [{"celsius": 25, "log10_per_second": {"r²SCAN+rVV10": -22.3, "rev-vdW-DF2": -15.3, "RPBE": -8.4}, "spread_in_decades": 7.0}, {"celsius": 250, "log10_per_second": {"r²SCAN+rVV10": -7.1, "rev-vdW-DF2": -3.2, "RPBE": 0.8}, "spread_in_decades": 3.9}, {"celsius": 600, "log10_per_second": {"r²SCAN+rVV10": 0.9, "rev-vdW-DF2": 3.3, "RPBE": 5.7}, "spread_in_decades": 2.4}]}]}, "notes": ["A separate search over sites and conformers found no product of this equation alone that lies more than 0.05 eV below this path's.", "In the potential, 6 of the 10 paths that were found reached the product with no saddle."], "states": {"about": "All of these are r²SCAN+rVV10's, unless a key names another method. An atom's number is its place in the cell, and a bonded neighbour is any atom within about 1.3 times the sum of the covalent radii, which at a saddle can be a mere contact. Energies count from the surface before the step, with any arriving gas far away. An imaginary wavenumber is from DFT's curvature along a direction that the optimiser's model gave, so its size is a lower limit. Atoms' moments are Hirshfeld's. Where a molecule has no bound empty level, its LUMO is a state of its box. A d band's centre is taken from 10 eV below the Fermi level to 5 eV above. The dipole is the whole cell's, and is positive where its positive end is on top.", "in_order": [{"state": "the surface before the step", "is": "a minimum", "bonded_neighbours_Å": {"Au49": "9 Au at 2.90 to 2.92"}, "bader_charges_e": {"Au49": -0.03}, "work_function_eV": 5.26, "d_band_centres_from_the_fermi_level_eV": {"Au49": -3.68}, "dipole_e_Å": -0.01}, {"state": "the arriving gas", "is": "a molecule of Cl₂", "lengths_Å": {"Cl65–Cl66": 1.99}, "bonded_neighbours_Å": {"Cl65": "Cl66 1.99", "Cl66": "Cl65 1.99"}, "bader_charges_e": {"Cl65": 0.0, "Cl66": 0.0}, "homo_lumo_gap_eV": {"r²SCAN+rVV10": 3.47}}, {"state": "the path's start", "is": "a minimum", "energy_eV": -0.61, "lengths_Å": {"Cl65–Cl66": 2.33, "Au49–Cl65": 2.74}, "bonded_neighbours_Å": {"Au49": "Cl65 2.74, 9 Au at 2.84 to 3.05", "Cl65": "Cl66 2.33, Au61 2.70, Au64 2.73, Au49 2.74", "Cl66": "Cl65 2.33"}, "bader_charges_e": {"Au49": 0.05, "Cl65": -0.17, "Cl66": -0.26, "sum over the atoms from the gas": -0.43}, "work_function_eV": 6.22, "dipole_e_Å": -0.62, "other_bonds_since_the_reactants": "Au61–Cl65 and Au64–Cl65 formed"}, {"state": "the saddle", "is": "a saddle", "energy_eV": -0.62, "lengths_Å": {"Cl65–Cl66": 2.4, "Au49–Cl65": 2.63}, "imaginary_wavenumber_per_cm": 20, "bonded_neighbours_Å": {"Au49": "Cl65 2.63, 9 Au at 2.85 to 3.09", "Cl65": "Cl66 2.40, Au49 2.63, Au61 2.67, Au64 2.71", "Cl66": "Cl65 2.40"}, "bader_charges_e": {"Au49": 0.05, "Cl65": -0.21, "Cl66": -0.29, "sum over the atoms from the gas": -0.5}, "moments_muB": {"cell": 0.4, "Au49": 0.0, "Cl65": 0.08, "Cl66": 0.29}, "work_function_eV": 6.31, "dipole_e_Å": -0.68, "other_bonds_since_the_reactants": "Au61–Cl65 and Au64–Cl65 formed"}, {"state": "the path's end", "is": "a minimum", "energy_eV": -2.7, "lengths_Å": {"Cl65–Cl66": 3.98, "Au49–Cl65": 2.67}, "bonded_neighbours_Å": {"Au49": "Cl65 2.67, Au53 2.79, Au54 2.80, Au37 2.82, Au33 2.93, Au52 2.93, Au50 2.93, Au36 2.93", "Cl65": "Au61 2.58, Au64 2.63, Au49 2.67", "Cl66": "Au60 2.56, Au57 2.63"}, "bader_charges_e": {"Au49": 0.08, "Cl65": -0.41, "Cl66": -0.43, "sum over the atoms from the gas": -0.85}, "work_function_eV": 5.6, "dipole_e_Å": -0.22, "other_bonds_since_the_reactants": "Au57–Cl66, Au60–Cl66, Au61–Cl65 and Au64–Cl65 formed"}]}, "structures": {"about": "Positions in Å of the reacting groups and the atoms that hold them, with the vacuum along +z. The minima and saddles are r²SCAN+rVV10's. The slab is periodic in its plane, so two bonded atoms may be printed a cell apart.", "the path's start": "Au49 0.06 6.75 13.08; Au57 -5.84 6.71 13.11; Au60 -4.40 4.18 13.07; Au61 -2.99 6.75 13.09; Au64 -1.47 4.11 13.08; Cl65 -1.49 5.88 15.17; Cl66 -1.46 5.84 17.50", "the saddle": "Au49 0.07 6.75 13.11; Au57 -5.85 6.70 13.11; Au60 -4.40 4.17 13.07; Au61 -3.02 6.78 13.07; Au64 -1.45 4.07 13.07; Cl65 -1.48 5.90 15.07; Cl66 -2.30 5.47 17.28", "the path's end": "Au49 0.11 6.77 13.09; Au57 -5.91 6.80 13.12; Au60 -4.34 4.05 13.07; Au61 -3.05 6.82 13.07; Au64 -1.44 4.00 13.09; Cl65 -1.58 5.86 14.94; Cl66 -5.49 5.11 15.09"}, "notes_on_the_results": {"doubts": ["The single point of the saddle has a force of 0.12 eV/Å, where the run that made its structure had 0.01. That run had no spin, and the single point has moments."]}, "run_times": ["search for the step's paths with the learned potential PET-MAD and D3(BJ) (66 atoms): 855 s on 16 vCPUs (AMD EPYC).", "starts for a second search with the learned potential PET-MAD and D3(BJ) (66 atoms): 125 s on 8 vCPUs (Intel Xeon).", "searches for saddles and their ends with a learned potential, and not DFT (66 atoms): 51 s on one shared H100.", "r²SCAN+rVV10 relaxation, with the learned potential PET-MAD choosing the steps, 7 runs (64 to 66 atoms): 180 to 667 s each on 16 vCPUs (AMD EPYC 9755, Intel Xeon, Intel Xeon 6975P-C).", "r²SCAN+rVV10 single point, with a search for lower electronic states, 10 runs (64 to 66 atoms): 755 to 2,198 s each on 16 vCPUs (AMD EPYC, AMD EPYC 9755, Intel Xeon, Intel Xeon 6975P-C).", "r²SCAN+rVV10 relaxation of a molecule in the DFT code, with the learned potential PET-MAD choosing the steps (2 atoms): 10 s on 8 vCPUs (AMD EPYC).", "r²SCAN+rVV10 single point of a molecule in the DFT code, with a search for lower electronic states (2 atoms): 13 s on 8 vCPUs (AMD EPYC).", "r²SCAN+rVV10 search for saddles and their ends in the DFT code, with the learned potential PET-MAD choosing the steps (66 atoms): 20,703 s on 16 vCPUs (Intel Xeon).", "rev-vdW-DF2 single point of a molecule in the DFT code, with a search for lower electronic states (2 atoms): 9 s on 8 vCPUs (AMD EPYC).", "RPBE single point of a molecule in the DFT code, with a search for lower electronic states (2 atoms): 5 s on 8 vCPUs (AMD EPYC).", "rev-vdW-DF2 single point, with a search for lower electronic states (64 atoms): 341 s on 16 vCPUs (AMD EPYC).", "RPBE single point, with a search for lower electronic states (64 atoms): 605 s on 16 vCPUs (AMD EPYC 9755).", "rev-vdW-DF2 single points on 3 structures in the DFT code, with a search for lower electronic states (66 atoms): 994 s on 32 vCPUs (Intel Xeon).", "RPBE single points on 3 structures in the DFT code, with a search for lower electronic states (66 atoms): 1,556 s on 32 vCPUs (Intel Xeon).", "r²SCAN+rVV10 force constants by finite differences in the DFT code, 4 runs (64 to 66 atoms): 258 to 934 s each on 16 vCPUs (AMD EPYC, Intel Xeon).", "r²SCAN+rVV10 force constants by finite differences in the DFT code (2 atoms): 23 s on 8 vCPUs (AMD EPYC)."]}